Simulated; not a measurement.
{"formula": "Ti3MoAu", "space_group": "Cmcm", "property": "Mössbauer parameters", "of": {"nucleus": "197Au"}, "method": {"name": "r²SCAN", "program": "dft", "known_error": "Those of linear gold(I) were 11 to 38% too small, and those of square-planar gold(III) up to 1.9 mm/s off, most of all where the measured one is near zero."}, "notes": ["Spin–orbit coupling is left out, which can move the gradients at and beside Au. In our tests it moved some heavy elements' by next to nothing, and Bi's in Bi₂Se₃ by over half.", "The line was fitted to shifts from −1.47 to +2.45 mm/s, so one outside that range may be further off."], "values": {"sites": {"Au": {"isomer_shift_mm_per_s": null, "quadrupole_splitting_mm_per_s": -0.16, "Vzz_1e21_V_per_m2": -1.46, "asymmetry": 0.4, "Vzz_axis": "along a"}}}, "structure": {"cell": {"a": 4.462, "b": 16.199, "c": 4.455}, "sites": [["Ti", "4c", 0, 0.0522, 0.25], ["Ti", "4c", 0, 0.2496, 0.25], ["Ti", "4c", 0, 0.4468, 0.25], ["Mo", "4c", 0, 0.8472, 0.25], ["Au", "4c", 0, 0.6499, 0.25]], "relaxed_in": "r²SCAN", "starting_structure": "a calculated one from the Alexandria database"}, "ground_state": {"method": "r²SCAN", "program": "dft", "energy_above_hull_meV_per_atom": 76, "magnetic_order": "none"}, "notes_on_the_results": {"notes": ["The parameters are for atoms at rest. Velocities are for the γ ray of 77.3 keV. The splitting has the sign of eQVzz, for the ground level's tabulated quadrupole moment Q of +547 mb (Stone, IAEA, INDC(NDS)-0833, 2021).", "At Au the isomer shift comes out as +5.33 mm/s.", "By Löwdin's projections in the DFT code, Au's d orbitals hold 9.44 electrons, and dxy + dx²−y² − (dxz + dyz)/2 − dz² is 0.00, with z along the axis of Vzz. These counts move charge from anions to cations, so they compare only between sites with like neighbours, and to about 0.03 electron. A positive imbalance makes Vzz more positive, but uneven p orbitals, which aren't counted, often outweigh it.", "The isomer shift is against a source in Pt, from the density at the nucleus by a straight line that is fitted to the measured shifts of 12 sites. It misses those by nearly a fifth of their range, so the shift isn't given as a value."]}, "run_times": {"this_property": ["r²SCAN single point with electric field gradients (10 atoms, 2,688 k-points): 1.8 min on 4 vCPUs (Intel Xeon).", "r²SCAN single point with electric field gradients on a coarser k-mesh as a check (10 atoms, 1,188 k-points): 86 s on 4 vCPUs (Intel Xeon).", "r²SCAN single point (10 atoms, 512 k-points): 60 s on 4 vCPUs (Intel Xeon).", "Together these used 17 vCPU-minutes."]}}